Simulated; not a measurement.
{"material": "amorphous Sn₀.₈La₀.₂O₁.₉ on 4H-SiC", "family": "amorphous insulators on GaN and silicon carbide", "design": {"channel": "4H-SiC", "host": "Sn", "guest": "La", "share": 0.2, "nitrogen": 0}, "what": "one periodic stack of amorphous Sn₀.₈La₀.₂O₁.₉ and 4H-SiC(0001), with two interfaces", "formula": "La6Sn24C120H24O69Si120", "method": "Quenched from the melt with the learned potential PET-MAD, and partly relaxed in r²SCAN with the channel's inner planes held. The barriers use this stack's line-up, HSE06 edges for the channel, and dielectric-dependent PBE0 edges for the vibrating glass. The channel is two mirrored halves, whose backs are capped with hydrogen and face each other across a gap.", "check_against_measurements": {"summary": "Barriers for holes were compared with 18 photoemission values from three groups, mostly of simple oxides on GaN. A change of insulator within one group's values was 0.63 eV off, against 1.03 eV for predicting no change, but among the metal oxides alone it was hardly better than predicting no change. Barriers for electrons failed the same check (1.6 eV off, no better than no change), and oxynitrides, the interface's own dipole and the other properties are unchecked.", "properties": {"barrier for holes": {"bar": "missed, with an error in a change of 0.63 eV, where 0.5 was allowed and predicting no change gives 1.03", "least_change_taken_as_resolved": "0.65 eV"}}, "failed": {"barrier for electrons": "an error in a change of 1.63 eV, against a bar of 0.50 and 1.60 for predicting no change"}}, "known_limit": "Against 12 measured cases on GaN and SiC, ten of this method's conduction edges were within about 0.8 eV, as often high as low. MgO's was about 3 eV too low, and that of an oxide of Al and Ti 1.5 eV too high. So a change in the barrier for electrons between insulators was no better than predicting none.", "caveats": ["By our own rule, a cell is partly crystallised if its cations' strongest Bragg peak is over half a perfect crystal's. Glassy ones have 0.15 to 0.4 of it, and some lie between.", "The hybrid's gaps of these glasses can miss those of real films by about 2 eV either way. Silica's is 9.9 eV against a measured 8.9 (Afanas'ev and Stesmans, 2000), and MgO's barriers on GaN are 2.3 eV for holes and 0.1 for electrons, against a measured 1.2 and 2.8 (Supardan and colleagues, 2019)."], "quench_ps": 13.8, "partly_crystallised": false, "strongest_bragg_peak_of_the_cations": 0.369, "barriers_ev": {"electrons": -1.401, "holes": 1.866}, "r2scan_gap_at_one_k_point_ev": 1.549, "largest_force_left_ev_angstrom": 0.089, "structure_from_learned_potential": {"lattice_angstrom": [[9.228, 5.328, 0.0], [-9.228, 5.328, 0.0], [0.0, 0.0, 43.334]], "sites_fractional": [["Si", 0.993, 0.492, 0.6355], ["Si", 0.1663, 0.8363, 0.6331], ["Si", 0.0001, 0.003, 0.6316], ["Si", 0.1693, 0.338, 0.6328], ["Si", 0.3324, 0.671, 0.6337], ["Si", 0.3342, 0.169, 0.6308], ["Si", 0.5001, 0.5032, 0.6315], ["Si", 0.6686, 0.8382, 0.6329], ["Si", 0.4993, 0.0037, 0.6319], ["Si", 0.6665, 0.3371, 0.6309], ["Si", 0.8355, 0.6698, 0.6311], ["Si", 0.8312, 0.1664, 0.6309], ["C", 0.1619, 0.6652, 0.6201], ["C", 0.3324, 0.0012, 0.6173], ["C", 0.1683, 0.1703, 0.6178], ["C", 0.3348, 0.5053, 0.6182], ["C", 0.4997, 0.8366, 0.6185], ["C", 0.4995, 0.336, 0.6172], ["C", 0.667, 0.6693, 0.6179], ["C", 0.8337, 0.0014, 0.6171], ["C", 0.6647, 0.1693, 0.6172], ["C", 0.8337, 0.501, 0.6178], ["C", 0.0018, 0.8364, 0.6176], ["C", 0.0005, 0.3333, 0.6181], ["Si", 0.1652, 0.6659, 0.5754], ["Si", 0.3329, 0.9998, 0.5741], ["Si", 0.1668, 0.1673, 0.5743], ["Si", 0.3335, 0.5012, 0.5745], ["Si", 0.4998, 0.8338, 0.5747], ["Si", 0.4998, 0.3337, 0.5738], ["Si", 0.6665, 0.6672, 0.5744], ["Si", 0.8333, 1.0, 0.5741], ["Si", 0.666, 0.1669, 0.574], ["Si", 0.8339, 0.5, 0.5744], ["Si", 0.0006, 0.8338, 0.5743], ["Si", 0.0004, 0.3337, 0.5747], ["C", 0.1667, 0.5, 0.5599], ["C", 0.3333, 0.8333, 0.5599], ["C", 0.1667, 1.0, 0.5599], ["C", 0.3333, 0.3333, 0.5599], ["C", 0.5, 0.6667, 0.5599], ["C", 0.5, 0.1667, 0.5599], ["C", 0.6667, 0.5, 0.5599], ["C", 0.8333, 0.8333, 0.5599], ["C", 0.6667, 1.0, 0.5599], ["C", 0.8333, 0.3333, 0.5599], ["C", 0.0, 0.6667, 0.5599], ["C", 0.0, 0.1667, 0.5599], ["Si", 0.1667, 0.5, 0.5162], ["Si", 0.3333, 0.8333, 0.5162], ["Si", 0.1667, 1.0, 0.5162], ["Si", 0.3333, 0.3333, 0.5162], ["Si", 0.5, 0.6667, 0.5162], ["Si", 0.5, 0.1667, 0.5162], ["Si", 0.6667, 0.5, 0.5162], ["Si", 0.8333, 0.8333, 0.5162], ["Si", 0.6667, 1.0, 0.5162], ["Si", 0.8333, 0.3333, 0.5162], ["Si", 0.0, 0.6667, 0.5162], ["Si", 0.0, 0.1667, 0.5162], ["C", 0.1667, 0.6667, 0.5016], ["C", 0.3333, 0.0, 0.5016], ["C", 0.1667, 0.1667, 0.5016], ["C", 0.3333, 0.5, 0.5016], ["C", 0.5, 0.8333, 0.5016], ["C", 0.5, 0.3333, 0.5016], ["C", 0.6667, 0.6667, 0.5016], ["C", 0.8333, 0.0, 0.5016], ["C", 0.6667, 0.1667, 0.5016], ["C", 0.8333, 0.5, 0.5016], ["C", 0.0, 0.8333, 0.5016], ["C", 0.0, 0.3333, 0.5016], ["Si", 0.1667, 0.6667, 0.4581], ["Si", 0.3333, 0.0, 0.4581], ["Si", 0.1667, 0.1667, 0.4581], ["Si", 0.3333, 0.5, 0.4581], ["Si", 0.5, 0.8333, 0.4581], ["Si", 0.5, 0.3333, 0.4581], ["Si", 0.6667, 0.6667, 0.4581], ["Si", 0.8333, 0.0, 0.4581], ["Si", 0.6667, 0.1667, 0.4581], ["Si", 0.8333, 0.5, 0.4581], ["Si", 0.0, 0.8333, 0.4581], ["Si", 0.0, 0.3333, 0.4581], ["C", 1.0, 0.5, 0.4437], ["C", 0.1667, 0.8333, 0.4437], ["C", 0.0, 0.0, 0.4437], ["C", 0.1667, 0.3333, 0.4437], ["C", 0.3333, 0.6667, 0.4437], ["C", 0.3333, 0.1667, 0.4437], ["C", 0.5, 0.5, 0.4437], ["C", 0.6667, 0.8333, 0.4437], ["C", 0.5, 1.0, 0.4437], ["C", 0.6667, 0.3333, 0.4437], ["C", 0.8333, 0.6667, 0.4437], ["C", 0.8333, 0.1667, 0.4437], ["Si", 1.0, 0.5, 0.4], ["Si", 0.1667, 0.8333, 0.4], ["Si", 0.0, 0.0, 0.4], ["Si", 0.1667, 0.3333, 0.4], ["Si", 0.3333, 0.6667, 0.4], ["Si", 0.3333, 0.1667, 0.4], ["Si", 0.5, 0.5, 0.4], ["Si", 0.6667, 0.8333, 0.4], ["Si", 0.5, 1.0, 0.4], ["Si", 0.6667, 0.3333, 0.4], ["Si", 0.8333, 0.6667, 0.4], ["Si", 0.8333, 0.1667, 0.4], ["C", 0.1667, 0.6667, 0.3854], ["C", 0.3333, 0.0, 0.3854], ["C", 0.1667, 0.1667, 0.3854], ["C", 0.3333, 0.5, 0.3854], ["C", 0.5, 0.8333, 0.3854], ["C", 0.5, 0.3333, 0.3854], ["C", 0.6667, 0.6667, 0.3854], ["C", 0.8333, 0.0, 0.3854], ["C", 0.6667, 0.1667, 0.3854], ["C", 0.8333, 0.5, 0.3854], ["C", 0.0, 0.8333, 0.3854], ["C", 0.0, 0.3333, 0.3854], ["H", 0.1667, 0.6667, 0.3607], ["H", 0.3333, 0.0, 0.3607], ["H", 0.1667, 0.1667, 0.3607], ["H", 0.3333, 0.5, 0.3607], ["H", 0.5, 0.8333, 0.3607], ["H", 0.5, 0.3333, 0.3607], ["H", 0.6667, 0.6667, 0.3607], ["H", 0.8333, 0.0, 0.3607], ["H", 0.6667, 0.1667, 0.3607], ["H", 0.8333, 0.5, 0.3607], ["H", 0.0, 0.8333, 0.3607], ["H", 0.0, 0.3333, 0.3607], ["Si", 0.9989, 0.5027, 0.9998], ["Si", 0.1681, 0.8351, 0.9988], ["Si", 0.0012, 0.0052, 0.999], ["Si", 0.1656, 0.3362, 0.0002], ["Si", 0.3339, 0.6699, 0.9993], ["Si", 0.326, 0.1655, 0.0016], ["Si", 0.4989, 0.4968, 0.9987], ["Si", 0.6664, 0.8356, 0.9991], ["Si", 0.4989, 0.0022, 1.0], ["Si", 0.6664, 0.3364, 0.9999], ["Si", 0.8336, 0.673, 0.9975], ["Si", 0.8331, 0.1699, 0.0011], ["C", 0.1668, 0.6683, 0.0141], ["C", 0.333, 0.0002, 0.0148], ["C", 0.1618, 0.1691, 0.0156], ["C", 0.3338, 0.5026, 0.0137], ["C", 0.501, 0.8362, 0.0141], ["C", 0.4986, 0.3321, 0.0147], ["C", 0.6656, 0.6685, 0.0132], ["C", 0.8327, 0.0017, 0.0139], ["C", 0.666, 0.1686, 0.0144], ["C", 0.8323, 0.505, 0.0137], ["C", 0.0014, 0.8376, 0.013], ["C", 0.9986, 0.3356, 0.0148], ["Si", 0.1667, 0.6669, 0.0577], ["Si", 0.3333, 0.9996, 0.058], ["Si", 0.1653, 0.1668, 0.0584], ["Si", 0.3336, 0.5005, 0.0576], ["Si", 0.5003, 0.8336, 0.0578], ["Si", 0.5001, 0.3334, 0.058], ["Si", 0.6665, 0.6669, 0.0573], ["Si", 0.8333, 0.0001, 0.0579], ["Si", 0.6663, 0.1669, 0.0581], ["Si", 0.833, 0.5014, 0.0575], ["Si", 0.0003, 0.8341, 0.0572], ["Si", 0.9998, 0.3337, 0.0582], ["C", 0.1667, 0.5, 0.0725], ["C", 0.3333, 0.8333, 0.0725], ["C", 0.1667, 1.0, 0.0725], ["C", 0.3333, 0.3333, 0.0725], ["C", 0.5, 0.6667, 0.0725], ["C", 0.5, 0.1667, 0.0725], ["C", 0.6667, 0.5, 0.0725], ["C", 0.8333, 0.8333, 0.0725], ["C", 0.6667, 1.0, 0.0725], ["C", 0.8333, 0.3333, 0.0725], ["C", 0.0, 0.6667, 0.0725], ["C", 0.0, 0.1667, 0.0725], ["Si", 0.1667, 0.5, 0.1162], ["Si", 0.3333, 0.8333, 0.1162], ["Si", 0.1667, 1.0, 0.1162], ["Si", 0.3333, 0.3333, 0.1162], ["Si", 0.5, 0.6667, 0.1162], ["Si", 0.5, 0.1667, 0.1162], ["Si", 0.6667, 0.5, 0.1162], ["Si", 0.8333, 0.8333, 0.1162], ["Si", 0.6667, 1.0, 0.1162], ["Si", 0.8333, 0.3333, 0.1162], ["Si", 0.0, 0.6667, 0.1162], ["Si", 0.0, 0.1667, 0.1162], ["C", 0.1667, 0.6667, 0.1308], ["C", 0.3333, 0.0, 0.1308], ["C", 0.1667, 0.1667, 0.1308], ["C", 0.3333, 0.5, 0.1308], ["C", 0.5, 0.8333, 0.1308], ["C", 0.5, 0.3333, 0.1308], ["C", 0.6667, 0.6667, 0.1308], ["C", 0.8333, 0.0, 0.1308], ["C", 0.6667, 0.1667, 0.1308], ["C", 0.8333, 0.5, 0.1308], ["C", 0.0, 0.8333, 0.1308], ["C", 0.0, 0.3333, 0.1308], ["Si", 0.1667, 0.6667, 0.1743], ["Si", 0.3333, 0.0, 0.1743], ["Si", 0.1667, 0.1667, 0.1743], ["Si", 0.3333, 0.5, 0.1743], ["Si", 0.5, 0.8333, 0.1743], ["Si", 0.5, 0.3333, 0.1743], ["Si", 0.6667, 0.6667, 0.1743], ["Si", 0.8333, 0.0, 0.1743], ["Si", 0.6667, 0.1667, 0.1743], ["Si", 0.8333, 0.5, 0.1743], ["Si", 0.0, 0.8333, 0.1743], ["Si", 0.0, 0.3333, 0.1743], ["C", 1.0, 0.5, 0.1887], ["C", 0.1667, 0.8333, 0.1887], ["C", 0.0, 0.0, 0.1887], ["C", 0.1667, 0.3333, 0.1887], ["C", 0.3333, 0.6667, 0.1887], ["C", 0.3333, 0.1667, 0.1887], ["C", 0.5, 0.5, 0.1887], ["C", 0.6667, 0.8333, 0.1887], ["C", 0.5, 1.0, 0.1887], ["C", 0.6667, 0.3333, 0.1887], ["C", 0.8333, 0.6667, 0.1887], ["C", 0.8333, 0.1667, 0.1887], ["Si", 1.0, 0.5, 0.2324], ["Si", 0.1667, 0.8333, 0.2324], ["Si", 0.0, 0.0, 0.2324], ["Si", 0.1667, 0.3333, 0.2324], ["Si", 0.3333, 0.6667, 0.2324], ["Si", 0.3333, 0.1667, 0.2324], ["Si", 0.5, 0.5, 0.2324], ["Si", 0.6667, 0.8333, 0.2324], ["Si", 0.5, 1.0, 0.2324], ["Si", 0.6667, 0.3333, 0.2324], ["Si", 0.8333, 0.6667, 0.2324], ["Si", 0.8333, 0.1667, 0.2324], ["C", 0.1667, 0.6667, 0.247], ["C", 0.3333, 0.0, 0.247], ["C", 0.1667, 0.1667, 0.247], ["C", 0.3333, 0.5, 0.247], ["C", 0.5, 0.8333, 0.247], ["C", 0.5, 0.3333, 0.247], ["C", 0.6667, 0.6667, 0.247], ["C", 0.8333, 0.0, 0.247], ["C", 0.6667, 0.1667, 0.247], ["C", 0.8333, 0.5, 0.247], ["C", 0.0, 0.8333, 0.247], ["C", 0.0, 0.3333, 0.247], ["H", 0.1667, 0.6667, 0.2717], ["H", 0.3333, 0.0, 0.2717], ["H", 0.1667, 0.1667, 0.2717], ["H", 0.3333, 0.5, 0.2717], ["H", 0.5, 0.8333, 0.2717], ["H", 0.5, 0.3333, 0.2717], ["H", 0.6667, 0.6667, 0.2717], ["H", 0.8333, 0.0, 0.2717], ["H", 0.6667, 0.1667, 0.2717], ["H", 0.8333, 0.5, 0.2717], ["H", 0.0, 0.8333, 0.2717], ["H", 0.0, 0.3333, 0.2717], ["Sn", 0.3317, 0.8222, 0.7006], ["O", 0.1742, 0.8354, 0.9613], ["Sn", 0.2943, 0.8032, 0.9313], ["O", 0.6767, 0.1818, 0.9098], ["O", 0.9684, 0.461, 0.6724], ["O", 0.9801, 0.3215, 0.9079], ["Sn", 0.0691, 0.9331, 0.8596], ["O", 0.1115, 0.3975, 0.8502], ["O", 0.6991, 0.8586, 0.761], ["O", 0.6781, 0.2187, 0.7262], ["O", 0.0774, 0.1213, 0.852], ["O", 0.0124, 0.3794, 0.736], ["O", 0.4068, 0.5345, 0.8697], ["O", 0.5418, 0.393, 0.8948], ["O", 0.5243, 0.3629, 0.72], ["Sn", 0.1528, 0.0219, 0.6978], ["O", 0.3368, 0.8859, 0.7878], ["O", 0.4674, 0.7078, 0.7982], ["O", 0.8398, 0.449, 0.7872], ["O", 0.66, 0.3425, 0.6694], ["Sn", 0.335, 0.3988, 0.7021], ["O", 0.5099, 0.8737, 0.725], ["O", 0.3398, 0.1713, 0.6697], ["O", 0.9922, 0.0113, 0.9601], ["O", 0.6552, 0.6797, 0.7188], ["Sn", 0.8924, 0.6202, 0.818], ["O", 0.149, 0.5336, 0.7854], ["La", 0.4393, 0.5774, 0.9221], ["O", 0.8527, 0.0259, 0.9115], ["O", 0.5264, 0.175, 0.8505], ["La", 0.4426, 0.2048, 0.9272], ["O", 0.626, 0.9763, 0.8421], ["O", 0.6715, 0.8432, 0.6697], ["O", 0.9023, 0.8095, 0.8325], ["O", 0.835, 0.6868, 0.9599], ["O", 0.1803, 0.8561, 0.6714], ["Sn", 0.2684, 0.696, 0.8117], ["O", 0.49, 0.0099, 0.6704], ["Sn", 0.5113, 0.1791, 0.6985], ["O", 0.0198, 0.7203, 0.7808], ["O", 0.8076, 0.1514, 0.6677], ["O", 0.0707, 0.6548, 0.8416], ["O", 0.1714, 0.7329, 0.7322], ["O", 0.207, 0.2091, 0.7209], ["O", 0.1812, 0.35, 0.6701], ["O", 0.0204, 0.8769, 0.9024], ["O", 0.821, 0.5109, 0.7291], ["O", 0.4999, 0.0006, 0.9613], ["Sn", 0.0151, 0.5508, 0.7557], ["O", 0.8631, 0.499, 0.901], ["O", 0.6739, 0.8467, 0.9601], ["Sn", 0.2509, 0.3317, 0.8614], ["O", 0.6181, 0.5325, 0.779], ["O", 0.6813, 0.7269, 0.8998], ["Sn", 0.7062, 0.894, 0.7138], ["O", 0.863, 0.0948, 0.7236], ["Sn", 0.6654, 0.0072, 0.9333], ["Sn", 0.0422, 0.5088, 0.8767], ["O", 0.3443, 0.6836, 0.9615], ["La", 0.6078, 0.7018, 0.8475], ["O", 0.5037, 0.4966, 0.6701], ["La", 0.8689, 0.1593, 0.8516], ["Sn", 0.8407, 0.3594, 0.9352], ["La", 0.6148, 0.003, 0.7837], ["O", 0.3563, 0.5257, 0.7364], ["Sn", 0.1841, 0.9021, 0.7621], ["O", 0.2307, 0.2646, 0.9061], ["O", 0.211, 0.0778, 0.7847], ["Sn", 0.3772, 0.1553, 0.8155], ["O", 0.8313, 0.1737, 0.9619], ["O", 0.4983, 0.4819, 0.9619], ["O", 0.3564, 0.3235, 0.8247], ["O", 0.3338, 0.0141, 0.72], ["O", 0.0037, 0.006, 0.6689], ["O", 0.8487, 0.367, 0.8506], ["Sn", 0.046, 0.1942, 0.9311], ["O", 0.359, 0.7572, 0.8515], ["Sn", 0.4523, 0.9602, 0.8665], ["Sn", 0.8744, 0.2821, 0.7029], ["O", 0.3325, 0.6779, 0.6714], ["Sn", 0.5371, 0.6458, 0.7607], ["Sn", 0.6845, 0.3781, 0.8699], ["Sn", 0.6588, 0.3838, 0.7616], ["O", 0.67, 0.3315, 0.9619], ["O", 0.5299, 0.1962, 0.7827], ["O", 0.0414, 0.9241, 0.7349], ["O", 0.8591, 0.1328, 0.7976], ["O", 0.2964, 0.1523, 0.9656], ["O", 0.2598, 0.9756, 0.8424], ["La", 0.0422, 0.1731, 0.7656], ["O", 0.7032, 0.528, 0.8395], ["O", 0.2026, 0.6251, 0.9059], ["O", 0.3329, 0.9689, 0.9021], ["Sn", 0.8481, 0.8295, 0.9286], ["O", 0.5011, 0.8599, 0.9071], ["Sn", 0.6996, 0.542, 0.6974], ["O", 0.9955, 0.4988, 0.9625], ["O", 0.8438, 0.6741, 0.6684], ["O", 0.1628, 0.3398, 0.9626]]}, "structure_after_r2scan": {"lattice_angstrom": [[9.228, 5.328, 0.0], [-9.228, 5.328, 0.0], [0.0, 0.0, 43.334]], "sites_fractional": [["Si", 0.993, 0.489, 0.6356], ["Si", 0.1665, 0.833, 0.633], ["Si", 0.9998, 0.9997, 0.6321], ["Si", 0.1684, 0.3344, 0.6331], ["Si", 0.3323, 0.6669, 0.6336], ["Si", 0.3347, 0.1662, 0.631], ["Si", 0.5004, 0.4998, 0.6318], ["Si", 0.6681, 0.8341, 0.6328], ["Si", 0.4998, 0.0003, 0.6316], ["Si", 0.6669, 0.3344, 0.6307], ["Si", 0.8361, 0.6673, 0.6314], ["Si", 0.831, 0.1627, 0.6308], ["C", 0.1622, 0.6625, 0.6202], ["C", 0.3328, 0.9988, 0.6175], ["C", 0.1681, 0.1674, 0.6183], ["C", 0.3344, 0.5016, 0.6186], ["C", 0.4996, 0.8333, 0.6185], ["C", 0.4997, 0.3332, 0.6173], ["C", 0.667, 0.6662, 0.6182], ["C", 0.8335, 0.9981, 0.6173], ["C", 0.6651, 0.1667, 0.6174], ["C", 0.8341, 0.4989, 0.6179], ["C", 0.002, 0.834, 0.6179], ["C", 0.0003, 0.3304, 0.6183], ["Si", 0.165, 0.6654, 0.5754], ["Si", 0.3329, 0.9995, 0.5741], ["Si", 0.1667, 0.1668, 0.5744], ["Si", 0.3335, 0.5006, 0.5746], ["Si", 0.4998, 0.8332, 0.5746], ["Si", 0.4998, 0.3333, 0.5739], ["Si", 0.6665, 0.6665, 0.5744], ["Si", 0.8335, 0.9994, 0.5741], ["Si", 0.666, 0.1666, 0.5739], ["Si", 0.834, 0.4997, 0.5744], ["Si", 0.0006, 0.8334, 0.5743], ["Si", 0.0004, 0.3331, 0.5747], ["C", 0.1667, 0.5, 0.5599], ["C", 0.3333, 0.8333, 0.5599], ["C", 0.1667, 1.0, 0.5599], ["C", 0.3333, 0.3333, 0.5599], ["C", 0.5, 0.6667, 0.5599], ["C", 0.5, 0.1667, 0.5599], ["C", 0.6667, 0.5, 0.5599], ["C", 0.8333, 0.8333, 0.5599], ["C", 0.6667, 1.0, 0.5599], ["C", 0.8333, 0.3333, 0.5599], ["C", 0.0, 0.6667, 0.5599], ["C", 0.0, 0.1667, 0.5599], ["Si", 0.1667, 0.5, 0.5162], ["Si", 0.3333, 0.8333, 0.5162], ["Si", 0.1667, 1.0, 0.5162], ["Si", 0.3333, 0.3333, 0.5162], ["Si", 0.5, 0.6667, 0.5162], ["Si", 0.5, 0.1667, 0.5162], ["Si", 0.6667, 0.5, 0.5162], ["Si", 0.8333, 0.8333, 0.5162], ["Si", 0.6667, 1.0, 0.5162], ["Si", 0.8333, 0.3333, 0.5162], ["Si", 0.0, 0.6667, 0.5162], ["Si", 0.0, 0.1667, 0.5162], ["C", 0.1667, 0.6667, 0.5016], ["C", 0.3333, 0.0, 0.5016], ["C", 0.1667, 0.1667, 0.5016], ["C", 0.3333, 0.5, 0.5016], ["C", 0.5, 0.8333, 0.5016], ["C", 0.5, 0.3333, 0.5016], ["C", 0.6667, 0.6667, 0.5016], ["C", 0.8333, 0.0, 0.5016], ["C", 0.6667, 0.1667, 0.5016], ["C", 0.8333, 0.5, 0.5016], ["C", 0.0, 0.8333, 0.5016], ["C", 0.0, 0.3333, 0.5016], ["Si", 0.1667, 0.6667, 0.4581], ["Si", 0.3333, 0.0, 0.4581], ["Si", 0.1667, 0.1667, 0.4581], ["Si", 0.3333, 0.5, 0.4581], ["Si", 0.5, 0.8333, 0.4581], ["Si", 0.5, 0.3333, 0.4581], ["Si", 0.6667, 0.6667, 0.4581], ["Si", 0.8333, 0.0, 0.4581], ["Si", 0.6667, 0.1667, 0.4581], ["Si", 0.8333, 0.5, 0.4581], ["Si", 0.0, 0.8333, 0.4581], ["Si", 0.0, 0.3333, 0.4581], ["C", 1.0, 0.5, 0.4437], ["C", 0.1667, 0.8333, 0.4437], ["C", 0.0, 0.0, 0.4437], ["C", 0.1667, 0.3333, 0.4437], ["C", 0.3333, 0.6667, 0.4437], ["C", 0.3333, 0.1667, 0.4437], ["C", 0.5, 0.5, 0.4437], ["C", 0.6667, 0.8333, 0.4437], ["C", 0.5, 1.0, 0.4437], ["C", 0.6667, 0.3333, 0.4437], ["C", 0.8333, 0.6667, 0.4437], ["C", 0.8333, 0.1667, 0.4437], ["Si", 1.0, 0.5, 0.4], ["Si", 0.1667, 0.8333, 0.4], ["Si", 0.0, 0.0, 0.4], ["Si", 0.1667, 0.3333, 0.4], ["Si", 0.3333, 0.6667, 0.4], ["Si", 0.3333, 0.1667, 0.4], ["Si", 0.5, 0.5, 0.4], ["Si", 0.6667, 0.8333, 0.4], ["Si", 0.5, 1.0, 0.4], ["Si", 0.6667, 0.3333, 0.4], ["Si", 0.8333, 0.6667, 0.4], ["Si", 0.8333, 0.1667, 0.4], ["C", 0.1667, 0.6667, 0.3854], ["C", 0.3333, 0.0, 0.3854], ["C", 0.1667, 0.1667, 0.3854], ["C", 0.3333, 0.5, 0.3854], ["C", 0.5, 0.8333, 0.3854], ["C", 0.5, 0.3333, 0.3854], ["C", 0.6667, 0.6667, 0.3854], ["C", 0.8333, 0.0, 0.3854], ["C", 0.6667, 0.1667, 0.3854], ["C", 0.8333, 0.5, 0.3854], ["C", 0.0, 0.8333, 0.3854], ["C", 0.0, 0.3333, 0.3854], ["H", 0.1667, 0.6667, 0.3607], ["H", 0.3333, 0.0, 0.3607], ["H", 0.1667, 0.1667, 0.3607], ["H", 0.3333, 0.5, 0.3607], ["H", 0.5, 0.8333, 0.3607], ["H", 0.5, 0.3333, 0.3607], ["H", 0.6667, 0.6667, 0.3607], ["H", 0.8333, 0.0, 0.3607], ["H", 0.6667, 0.1667, 0.3607], ["H", 0.8333, 0.5, 0.3607], ["H", 0.0, 0.8333, 0.3607], ["H", 0.0, 0.3333, 0.3607], ["Si", 0.9993, 0.5004, 0.0], ["Si", 0.1689, 0.8334, 0.9991], ["Si", 0.0018, 0.0018, 0.9998], ["Si", 0.1663, 0.3341, 0.0006], ["Si", 0.334, 0.6673, 0.0], ["Si", 0.3278, 0.1656, 0.0018], ["Si", 0.5003, 0.4963, 0.9993], ["Si", 0.6671, 0.8327, 0.9998], ["Si", 0.4998, 0.0, 0.0002], ["Si", 0.6669, 0.3338, 0.9998], ["Si", 0.834, 0.6696, 0.9983], ["Si", 0.8335, 0.1673, 0.0016], ["C", 0.1669, 0.6664, 0.0141], ["C", 0.3337, 0.9994, 0.0146], ["C", 0.1629, 0.1672, 0.0157], ["C", 0.3343, 0.5007, 0.014], ["C", 0.5013, 0.834, 0.0142], ["C", 0.5, 0.3313, 0.0147], ["C", 0.6668, 0.6668, 0.0137], ["C", 0.8334, 0.9996, 0.0141], ["C", 0.6666, 0.1666, 0.0145], ["C", 0.8327, 0.5022, 0.0137], ["C", 0.0019, 0.8349, 0.0133], ["C", 0.9992, 0.3338, 0.0149], ["Si", 0.1666, 0.6665, 0.0578], ["Si", 0.3335, 0.9995, 0.058], ["Si", 0.1653, 0.1664, 0.0585], ["Si", 0.3335, 0.5001, 0.0577], ["Si", 0.5003, 0.8333, 0.0579], ["Si", 0.5004, 0.3331, 0.058], ["Si", 0.6666, 0.6666, 0.0576], ["Si", 0.8334, 0.9998, 0.058], ["Si", 0.6663, 0.1666, 0.0582], ["Si", 0.8329, 0.5007, 0.0576], ["Si", 0.0005, 0.8336, 0.0575], ["Si", 0.9998, 0.3333, 0.0582], ["C", 0.1667, 0.5, 0.0725], ["C", 0.3333, 0.8333, 0.0725], ["C", 0.1667, 1.0, 0.0725], ["C", 0.3333, 0.3333, 0.0725], ["C", 0.5, 0.6667, 0.0725], ["C", 0.5, 0.1667, 0.0725], ["C", 0.6667, 0.5, 0.0725], ["C", 0.8333, 0.8333, 0.0725], ["C", 0.6667, 1.0, 0.0725], ["C", 0.8333, 0.3333, 0.0725], ["C", 0.0, 0.6667, 0.0725], ["C", 0.0, 0.1667, 0.0725], ["Si", 0.1667, 0.5, 0.1162], ["Si", 0.3333, 0.8333, 0.1162], ["Si", 0.1667, 1.0, 0.1162], ["Si", 0.3333, 0.3333, 0.1162], ["Si", 0.5, 0.6667, 0.1162], ["Si", 0.5, 0.1667, 0.1162], ["Si", 0.6667, 0.5, 0.1162], ["Si", 0.8333, 0.8333, 0.1162], ["Si", 0.6667, 1.0, 0.1162], ["Si", 0.8333, 0.3333, 0.1162], ["Si", 0.0, 0.6667, 0.1162], ["Si", 0.0, 0.1667, 0.1162], ["C", 0.1667, 0.6667, 0.1308], ["C", 0.3333, 0.0, 0.1308], ["C", 0.1667, 0.1667, 0.1308], ["C", 0.3333, 0.5, 0.1308], ["C", 0.5, 0.8333, 0.1308], ["C", 0.5, 0.3333, 0.1308], ["C", 0.6667, 0.6667, 0.1308], ["C", 0.8333, 0.0, 0.1308], ["C", 0.6667, 0.1667, 0.1308], ["C", 0.8333, 0.5, 0.1308], ["C", 0.0, 0.8333, 0.1308], ["C", 0.0, 0.3333, 0.1308], ["Si", 0.1667, 0.6667, 0.1743], ["Si", 0.3333, 0.0, 0.1743], ["Si", 0.1667, 0.1667, 0.1743], ["Si", 0.3333, 0.5, 0.1743], ["Si", 0.5, 0.8333, 0.1743], ["Si", 0.5, 0.3333, 0.1743], ["Si", 0.6667, 0.6667, 0.1743], ["Si", 0.8333, 0.0, 0.1743], ["Si", 0.6667, 0.1667, 0.1743], ["Si", 0.8333, 0.5, 0.1743], ["Si", 0.0, 0.8333, 0.1743], ["Si", 0.0, 0.3333, 0.1743], ["C", 1.0, 0.5, 0.1887], ["C", 0.1667, 0.8333, 0.1887], ["C", 0.0, 0.0, 0.1887], ["C", 0.1667, 0.3333, 0.1887], ["C", 0.3333, 0.6667, 0.1887], ["C", 0.3333, 0.1667, 0.1887], ["C", 0.5, 0.5, 0.1887], ["C", 0.6667, 0.8333, 0.1887], ["C", 0.5, 1.0, 0.1887], ["C", 0.6667, 0.3333, 0.1887], ["C", 0.8333, 0.6667, 0.1887], ["C", 0.8333, 0.1667, 0.1887], ["Si", 1.0, 0.5, 0.2324], ["Si", 0.1667, 0.8333, 0.2324], ["Si", 0.0, 0.0, 0.2324], ["Si", 0.1667, 0.3333, 0.2324], ["Si", 0.3333, 0.6667, 0.2324], ["Si", 0.3333, 0.1667, 0.2324], ["Si", 0.5, 0.5, 0.2324], ["Si", 0.6667, 0.8333, 0.2324], ["Si", 0.5, 1.0, 0.2324], ["Si", 0.6667, 0.3333, 0.2324], ["Si", 0.8333, 0.6667, 0.2324], ["Si", 0.8333, 0.1667, 0.2324], ["C", 0.1667, 0.6667, 0.247], ["C", 0.3333, 0.0, 0.247], ["C", 0.1667, 0.1667, 0.247], ["C", 0.3333, 0.5, 0.247], ["C", 0.5, 0.8333, 0.247], ["C", 0.5, 0.3333, 0.247], ["C", 0.6667, 0.6667, 0.247], ["C", 0.8333, 0.0, 0.247], ["C", 0.6667, 0.1667, 0.247], ["C", 0.8333, 0.5, 0.247], ["C", 0.0, 0.8333, 0.247], ["C", 0.0, 0.3333, 0.247], ["H", 0.1667, 0.6667, 0.2717], ["H", 0.3333, 0.0, 0.2717], ["H", 0.1667, 0.1667, 0.2717], ["H", 0.3333, 0.5, 0.2717], ["H", 0.5, 0.8333, 0.2717], ["H", 0.5, 0.3333, 0.2717], ["H", 0.6667, 0.6667, 0.2717], ["H", 0.8333, 0.0, 0.2717], ["H", 0.6667, 0.1667, 0.2717], ["H", 0.8333, 0.5, 0.2717], ["H", 0.0, 0.8333, 0.2717], ["H", 0.0, 0.3333, 0.2717], ["Sn", 0.3386, 0.8177, 0.6998], ["O", 0.1767, 0.834, 0.9614], ["Sn", 0.2859, 0.7872, 0.9317], ["O", 0.6796, 0.1705, 0.9097], ["O", 0.9677, 0.4555, 0.6726], ["O", 0.9838, 0.3082, 0.9094], ["Sn", 0.0773, 0.9065, 0.8611], ["O", 0.1207, 0.3714, 0.8519], ["O", 0.7057, 0.8493, 0.7607], ["O", 0.6851, 0.2133, 0.7253], ["O", 0.0894, 0.0969, 0.8539], ["O", 0.0181, 0.3676, 0.7353], ["O", 0.4128, 0.5127, 0.8707], ["O", 0.5341, 0.3493, 0.8907], ["O", 0.5288, 0.3535, 0.7206], ["Sn", 0.156, 0.013, 0.697], ["O", 0.3437, 0.8744, 0.7884], ["O", 0.475, 0.6909, 0.7981], ["O", 0.8462, 0.4313, 0.7862], ["O", 0.6612, 0.338, 0.6695], ["Sn", 0.334, 0.3899, 0.7016], ["O", 0.5132, 0.8643, 0.725], ["O", 0.3423, 0.1672, 0.6701], ["O", 0.9949, 0.004, 0.9608], ["O", 0.6656, 0.6718, 0.7191], ["Sn", 0.901, 0.5987, 0.8179], ["O", 0.1528, 0.5215, 0.785], ["La", 0.4372, 0.5713, 0.9229], ["O", 0.855, 0.0135, 0.9125], ["O", 0.5374, 0.1386, 0.8472], ["La", 0.4406, 0.1816, 0.9277], ["O", 0.6376, 0.9449, 0.8442], ["O", 0.6672, 0.833, 0.6697], ["O", 0.9072, 0.7829, 0.8344], ["O", 0.8364, 0.6797, 0.9607], ["O", 0.1812, 0.8505, 0.6716], ["Sn", 0.278, 0.6806, 0.811], ["O", 0.4917, 0.0038, 0.6704], ["Sn", 0.5153, 0.1727, 0.6983], ["O", 0.0259, 0.7068, 0.7807], ["O", 0.8076, 0.1432, 0.6677], ["O", 0.0753, 0.6305, 0.8419], ["O", 0.18, 0.7225, 0.7319], ["O", 0.2113, 0.1995, 0.7208], ["O", 0.177, 0.3435, 0.6709], ["O", 0.0206, 0.8568, 0.9038], ["O", 0.8267, 0.5045, 0.7293], ["O", 0.5025, 0.9967, 0.9614], ["Sn", 0.0206, 0.5384, 0.7546], ["O", 0.8651, 0.4786, 0.8995], ["O", 0.6753, 0.8403, 0.9607], ["Sn", 0.2632, 0.3081, 0.8625], ["O", 0.6269, 0.5216, 0.7797], ["O", 0.6826, 0.709, 0.9003], ["Sn", 0.7068, 0.8833, 0.7133], ["O", 0.8643, 0.0833, 0.7231], ["Sn", 0.6678, 0.9987, 0.9342], ["Sn", 0.0464, 0.4834, 0.8765], ["O", 0.3428, 0.6773, 0.9619], ["La", 0.6156, 0.6677, 0.8474], ["O", 0.5042, 0.4901, 0.6706], ["La", 0.8801, 0.1311, 0.8531], ["Sn", 0.8436, 0.3514, 0.9358], ["La", 0.6229, 0.9881, 0.7865], ["O", 0.3657, 0.5174, 0.7363], ["Sn", 0.1905, 0.887, 0.7612], ["O", 0.2343, 0.2478, 0.9076], ["O", 0.2154, 0.0586, 0.7848], ["Sn", 0.3822, 0.1277, 0.8151], ["O", 0.8316, 0.1675, 0.9622], ["O", 0.502, 0.4862, 0.9623], ["O", 0.372, 0.2993, 0.8268], ["O", 0.3386, 0.0059, 0.7201], ["O", 0.0032, 0.0, 0.6697], ["O", 0.857, 0.3365, 0.8505], ["Sn", 0.052, 0.1841, 0.9324], ["O", 0.3619, 0.7334, 0.8515], ["Sn", 0.4605, 0.9333, 0.8673], ["Sn", 0.8804, 0.2749, 0.702], ["O", 0.3313, 0.669, 0.6715], ["Sn", 0.5472, 0.6343, 0.7603], ["Sn", 0.6884, 0.3416, 0.8689], ["Sn", 0.6641, 0.3714, 0.7611], ["O", 0.6705, 0.3253, 0.9616], ["O", 0.5369, 0.1829, 0.782], ["O", 0.0477, 0.9147, 0.7347], ["O", 0.8665, 0.1069, 0.7991], ["O", 0.3028, 0.1591, 0.9656], ["O", 0.2635, 0.9507, 0.8424], ["La", 0.0354, 0.1357, 0.7642], ["O", 0.7128, 0.4976, 0.8394], ["O", 0.2022, 0.6104, 0.9061], ["O", 0.3304, 0.9466, 0.9007], ["Sn", 0.8481, 0.8182, 0.929], ["O", 0.5032, 0.847, 0.9086], ["Sn", 0.7039, 0.5315, 0.6968], ["O", 0.9963, 0.4961, 0.9626], ["O", 0.8463, 0.6706, 0.6688], ["O", 0.163, 0.3361, 0.9629]]}, "definitions": "The barrier for holes is the channel's valence edge less the insulator's, and that for electrons is the insulator's conduction edge less the channel's. By our own rule, the glass's valence edge passes over one filled level for every 20 anions, which in oxides usually puts it 0.2 to 0.7 eV under the highest, and with nitrogen can put it further. Its conduction edge passes over up to as many empty levels that are spread over fewer than ten atoms.", "run_times": ["r²SCAN and HSE06 on the channel's crystal (8 atoms): 8 s on 16 vCPUs (Intel Xeon).", "melt, quench and vibrations of the glass with PET-MAD, 6 runs (116 atoms): 1,493 to 1,889 s each on 4 vCPUs (AMD EPYC, Intel Xeon).", "r²SCAN relaxation of the glass in the DFT code, 6 runs (116 atoms): 153 to 797 s each on 16 vCPUs (AMD EPYC, Intel Xeon).", "levels of the glass in the DFT code, once with HSE06 and twice with dielectric-dependent PBE0, 6 runs (116 atoms): 384 to 1,039 s each on 16 vCPUs (AMD EPYC, Intel Xeon).", "melt and quench of the insulator on the channel with PET-MAD, 10 runs (267 atoms): 679 to 1,746 s each on 16 vCPUs (AMD EPYC, Intel Xeon).", "r²SCAN relaxation of the stack in the DFT code, 10 runs (363 atoms): 185 to 957 s each on 16 vCPUs (AMD EPYC, Intel Xeon)."]}